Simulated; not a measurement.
{"material": "amorphous Hf₅₃Zr₄₇ oxynitride with 13% N", "nominal_atomic_percent": {"Hf": 18.42, "N": 8.48, "O": 56.77, "Zr": 16.33}, "how_its_cells_were_made": "The learned potential PET-MAD-S 1.6 cooled 6 melts of about 99 atoms (starting temperature 4300 to 4500 K) at 95 to 290 K/ps, with its pressure corrected to DFT's, to 45% of their starting temperature, and then to 300 K in a few ps. VASP, in r²SCAN+rVV10 without spin, then relaxed each glass's atoms and volume at 0 K. Springs kept the hot anions from pairing. So fast a quench leaves more disorder than a real glass has, and the composition may really crystallise or unmix.", "cell": "Number 2 of 6. One cell's values scatter about the glass's.", "atoms_in_the_cell": {"Hf": 18, "N": 8, "O": 56, "Zr": 16}, "structure": {"method": "A learned potential's quench, last relaxed in r²SCAN+rVV10 by our DFT code.", "cubic_cell_side_angstrom": 10.774, "positions_angstrom": {"Hf": [[6.94, 4.2, 7.25], [2.35, 1.68, 8.41], [4.51, 6.23, 9.36], [5.09, 8.91, 1.97], [1.13, 9.39, 7.42], [7.49, 2.56, 9.91], [0.6, 2.39, 4.06], [0.62, 6.79, 10.25], [7.92, 6.11, 10.04], [2.3, 4.03, 0.35], [9.67, 1.52, 6.92], [0.96, 4.87, 6.64], [3.86, 4.33, 6.24], [8.75, 7.61, 1.94], [10.17, 7.57, 4.96], [7.99, 8.98, 7.38], [4.24, 9.36, 6.97], [10.34, 3.61, 9.25]], "N": [[2.13, 1.2, 3.34], [1.32, 2.42, 10.02], [1.38, 3.58, 2.14], [2.44, 8.8, 6.05], [3.26, 9.15, 3.1], [2.01, 3.54, 5.07], [8.23, 4.39, 8.96], [4.29, 0.41, 5.98]], "O": [[5.21, 0.19, 2.26], [8.3, 3.18, 6.04], [7.01, 7.52, 0.76], [10.44, 1.82, 2.15], [10.14, 8.67, 6.68], [10.76, 3.17, 7.27], [3.82, 4.84, 1.63], [8.0, 3.3, 2.95], [5.12, 5.17, 7.74], [10.03, 1.04, 4.87], [2.67, 3.45, 7.6], [1.19, 7.38, 3.96], [9.19, 2.77, 0.28], [4.47, 7.4, 0.48], [2.72, 5.64, 9.92], [9.2, 1.83, 8.83], [6.66, 5.45, 3.3], [4.21, 8.02, 8.6], [5.96, 5.29, 10.44], [1.39, 8.23, 9.02], [2.86, 10.28, 8.4], [0.42, 5.38, 8.53], [6.17, 9.98, 7.61], [0.69, 0.62, 7.41], [9.53, 7.21, 9.89], [8.02, 8.51, 5.36], [7.12, 7.64, 8.78], [6.17, 2.55, 0.8], [5.52, 3.16, 6.08], [7.39, 0.59, 10.57], [8.77, 6.65, 3.78], [6.96, 8.76, 3.07], [1.99, 7.99, 0.66], [8.73, 9.37, 0.87], [5.02, 7.95, 5.64], [10.21, 4.1, 3.81], [8.61, 5.55, 1.16], [9.92, 9.06, 3.43], [4.93, 7.21, 3.09], [5.26, 9.74, 10.7], [4.17, 1.65, 9.23], [2.59, 6.03, 6.41], [10.67, 7.28, 1.51], [6.61, 2.3, 8.17], [0.39, 10.37, 1.16], [4.74, 2.35, 3.59], [3.43, 2.39, 1.06], [8.21, 0.14, 6.44], [10.18, 5.78, 5.8], [8.78, 9.79, 8.93], [0.29, 4.8, 0.15], [7.23, 5.71, 5.89], [8.16, 0.57, 2.52], [3.97, 5.25, 4.4], [2.95, 10.69, 0.42], [6.72, 0.78, 4.54]], "Zr": [[9.32, 0.55, 0.92], [6.11, 1.12, 6.48], [8.46, 10.41, 4.34], [3.81, 0.32, 3.95], [7.29, 9.29, 10.22], [9.99, 3.95, 1.77], [8.37, 4.61, 4.48], [4.77, 1.05, 0.21], [6.55, 7.19, 4.48], [1.18, 8.76, 2.32], [1.62, 1.3, 1.31], [3.15, 8.98, 10.11], [6.57, 1.94, 2.79], [5.52, 5.82, 1.64], [3.17, 7.38, 4.67], [3.21, 3.64, 3.28]]}}, "density": {"method": "The volume that VASP's r²SCAN+rVV10 gave after the learned potential's quench.", "known_error": "It was 4% from the measured density (root mean square) in 45 oxide glasses and dense films.", "g_per_cm3": 7.54}, "thermal_conductivity": {"method": "Calculated by the harmonic theory of Allen and Feldman, in r²SCAN+rVV10 without spin, by our plane-wave PAW DFT code. That relaxed the cell's atoms again at its volume, to 0.003 eV/Å, and found its force constants by perturbation theory, at 500 eV and Γ. They were interpolated to 4×4×4 wavevectors, with the long-ranged forces of the Born charges. A mode's diffusivity sums its couplings to the others by the heat flux, and we gave that sum's delta function a Gaussian's standard deviation of 1.2 meV, which is four spacings of the lower half of the modes. The modes have Bose–Einstein statistics, and the structure is frozen at every temperature. Anharmonicity, the long free paths of sound waves, any electrons' heat and a film's interfaces are left out.", "known_error": "It usually reads low, and it failed its check on films. For about 55 bulk oxide glasses at room temperature, it gave a median 0.8 of the measured value, and 0.65 to 1.1 for eight in ten. About a quarter of those were measured as diffusivities, which we multiplied by our own heat capacities. For 19 oxide and nitride films the median was 0.8 too, but that range was 0.5 to 1.6, and it predicted the changes between one laboratory's films no better than assuming none. In–Zn and In–Ga–Zn oxides read 0.45 to 0.75, and no oxide of Hf or Zr could be checked. Other temperatures are nearly unchecked, and the cold values can be much lower still, as Si₃N₄'s was at 100 K.", "at_300_k_w_per_m_k": 0.846, "along_x_y_and_z_at_300_k_w_per_m_k": [0.908, 0.788, 0.843], "by_temperature_w_per_m_k": {"100 K": 0.403, "150 K": 0.569, "200 K": 0.693, "250 K": 0.782, "300 K": 0.846, "400 K": 0.926, "500 K": 0.971, "600 K": 0.997}}, "dielectric_response": {"method": "Perturbation theory in r²SCAN+rVV10 by our DFT code, on a shifted 2×2×2 mesh, with the ions' part from the harmonic modes at Γ. One soft mode can dominate that part in a cell.", "known_error": "These weren't themselves checked against measurements. In 356 oxide cells both constants were a median 2% above those of a method in VASP, whose static constant erred by about 25% against measured oxides. That one was 1.6 to 1.8 times too high for five of nine films with much La or Zr, and only 0.4 to 0.6 of the four highest measured constants, those of Nb₂O₅, SrTa₂O₆, LaLuO₃ and a bismuth borate.", "electronic_dielectric_constant": 4.93, "static_dielectric_constant": 21.2, "mean_born_charges_e": {"Hf": 4.99, "N": -3.18, "O": -2.61, "Zr": 5.1}}, "notes_on_the_results": {"remarks": ["1 of the 6 melts showed Bragg peaks at first, and ended amorphous only when cooled again, faster."]}, "run_times": ["r²SCAN+rVV10 relaxation, perturbation theory with a field and Allen–Feldman sums in our DFT code (98 atoms): 651 s on 16 vCPUs (AMD EPYC)."]}